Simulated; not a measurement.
{"formula": "Sc2VTe4", "space_group": "Cm", "property": "refractive index and optical absorption", "method": {"name": "r²SCAN+rVV10 by independent particles, moved to HSE06's gap, without excitons, local fields, phonons or spin–orbit coupling", "program": "dft", "known_error": "In our test on PbTe, whose gap spin–orbit coupling nearly closes, this method falsely made it a solar cell of 28% efficiency."}, "notes": ["In a magnet one shift for all transitions is crude, and those within an ion's own shell, which colour many such crystals, are missing. If p, d or f levels of Te form a band edge, spin–orbit coupling mixes them, which can brighten a weak or forbidden transition, though not one that parity forbids, and can shrink the spread between polarisations.", "Spin–orbit coupling, which is left out, may change the gap and this spectrum.", "HSE06 can open a false gap in a magnetic chalcogenide, pnictide or intermetallic compound of V, Cr, Fe, Co or Ni that is really a metal, or make a real gap far too wide: in one of our tests three times the measured one.", "The onsets share the error of HSE06's gap. In our tests on 44 magnetic insulators of 3d metals, HSE06 missed the measured gap, mostly an edge of absorption, by 0.7 eV on average, and was usually too wide.", "The remaining notes are on the crystal's structure and ground state.", "Without a U, the gap in r²SCAN+rVV10 of a compound with moments on an open d shell can be several times too narrow.", "With spin–orbit coupling a gap in r²SCAN+rVV10 is usually too narrow, so it needn't be nearer the real one than the gap without.", "r²SCAN+rVV10 can choose the wrong magnetic order, or give one to a crystal that really has none."], "caution": "Some of these results are doubtful; see the notes after them.", "values": {"refractive_index_at_long_wavelengths": 3.47, "electronic_permittivity": 12.1, "refractive_index_at_589_nm": 3.54, "refractive_index_at_589_nm_by_polarisation": {"at 55° from a": 3.26, "along b": 3.52, "at 28° from c": 3.83}, "birefringence_at_long_wavelengths": 0.206, "birefringence_at_589_nm": 0.569, "abbe_number": null, "onset_of_direct_absorption_at_1_per_μm_eV": 1.0, "onset_above_band_gap_eV": 0.1, "onset_of_direct_absorption_at_10_per_μm_eV": 1.5, "direct_absorption_at_589_nm_per_μm": 26, "efficiency_of_an_ideal_solar_cell_0.5_μm_thick_by_direct_absorption_percent": 27.5}, "structure": {"cell": {"a": 14.959, "b": 4.059, "c": 7.108, "beta": 117.18}, "sites": [["Sc", "2a", 0, 0, 0], ["Sc", "2a", 0.2602, 0, 0.2872], ["V", "2a", 0.5125, 0, 0.5727], ["Te", "2a", 0.139, 0, 0.8323], ["Te", "2a", 0.3717, 0, 0.7386], ["Te", "2a", 0.6246, 0, 0.3267], ["Te", "2a", 0.8949, 0, 0.2702]], "relaxed_in": "r²SCAN+rVV10", "starting_structure": "a calculated one, made by putting other elements into a structure from the Materials Project or the Crystallography Open Database and relaxing it with the learned potential PET-OMat"}, "ground_state": {"method": "r²SCAN+rVV10", "program": "dft", "energy_above_hull_meV_per_atom": 11, "magnetic_order": "antiferromagnetic"}, "notes_on_the_results": {"notes": ["Spin–orbit coupling takes much of r²SCAN+rVV10's gap, so this spectrum, which lacks it, may be far from the real one.", "Every transition is moved up by 0.36 eV, which makes the least direct gap 0.96 eV, as in HSE06. The band gap in HSE06 is 0.90 eV, and without phonons nothing is absorbed between the two.", "The transition across r²SCAN+rVV10's least direct gap is weak: its Kane energy 2|p|²/m is 0.34 eV, as a mean over polarisations. The first transition at that point whose mean Kane energy is 1 eV or more lies 0.72 eV higher.", "Some polarisation reaches 1 per μm at 0.98 eV, and at 1.24 eV all of them do, a spread of 0.26 eV. The first polarisation lies at 7° from b and the last at 3° from c, 87° apart.", "Up to 8 eV, the mean ε₂, smoothed, has peaks of 9.1 at 1.8 eV and 12 at 3.5 eV.", "Light of 589 nm lies above the direct gap, so the index there is the real part of a complex one, which we haven't tested and which can change fast with the wavelength. The mean index doesn't rise from 656 nm to 486, where it is 3.70 and 3.37, so it has no Abbe number.", "Sunlight (AM1.5G) offers 52.1 mA/cm² above the band gap of 0.90 eV, of which a film 500 nm thick on a mirror, with no reflection at its front, absorbs 48.4 by direct transitions. With only the radiative loss of a perfect absorber with that gap, a film's efficiency would be 27.5%."]}, "run_times": {"this_property": ["HSE06 single point with band energies (14 atoms, 3×3×3 k-mesh, bands at 10 k-points, spin-polarised): 2.8 min on 16 vCPUs (AMD EPYC).", "PBEsol+U single point, 2 runs (14 atoms, 8 k-points, spin-polarised): 12 to 15 s each on 4 vCPUs (AMD EPYC).", "PBEsol+U search for the lowest filling of the orbitals (14 atoms, 8 k-points, spin-polarised, light settings): 23 s on 4 vCPUs (AMD EPYC).", "HSE06 single point with band energies (14 atoms, 3×3×3 k-mesh, bands at 10 k-points, spin-polarised): 12 min on 16 vCPUs (AMD EPYC).", "r²SCAN+rVV10 single point with independent-particle optics, 2 runs (14 atoms, 120 k-points, spin-polarised): 95 s (1 k-point for the optics, 52 empty bands) and 44 min (99 empty bands) on 16 vCPUs (AMD EPYC).", "Together these used 16 vCPU-hours."]}}